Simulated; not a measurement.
{"formula": "Sc6Rh5Al", "space_group": "Immm", "property": "orbital make-up of the electronic states", "method": {"name": "r²SCAN, with Löwdin's projections of the states", "program": "our DFT code", "known_error": "In our tests on 61 crystals, our DFT code and VASP agreed within 0.05 eV on a centre and 1 point on a share nine times in ten, but another choice of orbitals often changes a share by 10 to 60% of itself, and typically moves a centre by 0.1 eV, or by 0.3 for an early metal's d and 0.7 for a metal's p."}, "notes": ["Our DFT code projects the states on free atoms' orbitals, made orthogonal by Löwdin's method, and our own script averages over energy, so counts and shares are approximate.", "A shell's centre is the mean energy of the middle 80% of its filled states, over all its element's atoms, and its marks are the means around their 10% and 90% points. Its count includes its share of the bonds, so a formally empty shell has one too.", "Energies are from the Fermi level, and states are counted down to −12 eV, or −17 for Sc 3d and Al 3p. A shell may have gaps between its marks, so its centre is a mean and needn't be a level. Weight in a distant band can pull a mark far out, and the centre too.", "Densities of states are of both spins, and are converged to about 5%, except beside narrow peaks and in dips. Those at the Fermi level are averaged over about 0.1 eV, so beside a steep edge they take in its tail.", "The rest of the states lies in shells that aren't named, such as most elements' outer s, or in no orbital, as between the atoms. Most metals' empty p shells aren't projected on, so their neighbours' counts and shares take in part of that weight.", "The d shell of Sc is wide enough to take in part of the neighbours' states, so its weight in the filled states and at the Fermi level can be too high."], "values": {"filled_shells": {"Sc 3d": {"electrons_per_atom": 1.8, "centre_eV": -2.45, "lower_mark_eV": -4.1, "upper_mark_eV": -0.5}, "Rh 4d": {"electrons_per_atom": 8.4, "centre_eV": -2.84, "lower_mark_eV": -3.9, "upper_mark_eV": -1.7}, "Al 3p": {"electrons_per_atom": 2.5, "centre_eV": -2.6, "lower_mark_eV": -4.6, "upper_mark_eV": -0.6}}, "states_at_the_fermi_level_per_eV_per_atom": 0.4, "mean_states_per_eV_per_atom_in_ranges_from_the_fermi_level": {"−1.5 to 0 eV": 0.45, "−0.3 to 0 eV": 0.45, "0 to 0.3 eV": 0.36, "0 to 1.5 eV": 0.75}, "shares_at_the_fermi_level_percent": {"Sc 3d": 34, "Rh 4d": 33, "Al 3p": 8, "the rest": 25}, "states_at_the_fermi_level_per_eV_per_atom_of_its_element": {"Sc 3d": 0.27, "Rh 4d": 0.32, "Al 3p": 0.39}}, "structure": {"cell": {"a": 4.563, "b": 6.507, "c": 13.741}, "sites": [["Sc", "4g", 0, 0.2397, 0], ["Sc", "8l", 0, 0.2547, 0.3299], ["Rh", "2b", 0, 0.5, 0.5], ["Rh", "4i", 0, 0, 0.1678], ["Rh", "4j", 0.5, 0, 0.3377], ["Al", "2c", 0.5, 0.5, 0]], "relaxed_in": "r²SCAN", "starting_structure": "a calculated one from the Alexandria database"}, "ground_state": {"method": "r²SCAN", "program": "our DFT code", "energy_above_hull_meV_per_atom": 39, "magnetic_order": "none"}, "notes_on_the_results": {"notes": ["Within 1.5 eV of the Fermi level the density of states, per eV and atom and averaged over about 0.1 eV, is highest (1.27) at the upper end of that range. Within 1.5 eV of the Fermi level it is lowest (0.32) at +0.10 eV."]}, "run_times": {"this_property": ["Our DFT code, r²SCAN single point with density of states (12 atoms, 8×8×8 k-mesh, 15×15×15 k-mesh for the density of states): 55 s on 16 vCPUs (AMD EPYC)."]}}